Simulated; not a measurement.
{"formula": "Li4CuPu3Se8", "space_group": "C2/m", "property": "relaxed structure and formation energy", "method": {"name": "r²SCAN", "program": "dft", "known_error": "On compounds of Pa to Cm in our tests, with or without rVV10, it missed over 50 measured formation enthalpies by 0.07 to 0.08 eV per atom and 147 volumes by 2.2% on average."}, "notes": ["A learned potential took the relaxation's first steps, and DFT finished it. No distortion of lower symmetry was looked for, except any that an order of spins or orbitals brings, so the crystal may be unstable against one.", "The values with spin–orbit coupling rest on a further run, with no atom moved and the spins started along c. All the others leave it out. With Pa to Cm we haven't tested the coupling's effect on the formation energy against measurement, and it can differ much between functionals and between programs.", "The hull is built from a list of measured and predicted phases of these elements, in the same method. Most of those were relaxed by a learned potential and then loosely by DFT, which in a few left the potential's cell as it was.", "In our tests the cohesive energies of 22 transition metals missed by 0.4 eV per atom on average, and a compound carries its elements' errors in proportion.", "In our tests the cohesive energies of Th to Cm missed by up to 1 eV per atom.", "The density takes Pu's mass number as 244.", "A label such as Li1 counts that element's sites, in the structure's order.", "Our list of phases has no other structure of this formula, so none was compared.", "A partly filled 5f shell has several states in r²SCAN, and a calculation can end in one that is up to 0.1 eV per atom above the lowest, with another gap and another ranking of the magnetic orders.", "The moments on plutonium are the spins alone, without the orbital moment, which opposes the spin and is usually as large or larger. The real moments on plutonium, and their order, may be quite different, or they may vanish. With five 5f electrons plutonium's real moment is about 1 μB at most, and with six it is zero, so a larger spin here doesn't mean a larger real moment.", "Plutonium has no stable isotope, so this crystal is radioactive.", "r²SCAN can give a metal moments that are too large, or that the real one lacks, and can choose the wrong order."], "caution": "Some of these results are doubtful; see the notes after them.", "values": {"formation_energy_eV_per_atom": -1.435, "energy_above_hull_meV_per_atom": 49, "cohesive_energy_eV_per_atom": 3.94, "band_gap_eV": 0.0, "states_at_fermi_level_per_eV_per_atom": 0.47, "unenhanced_sommerfeld_coefficient_mJ_per_K2_per_mol_of_atoms": 1.1, "density_g_per_cm3": 6.57, "volume_Å3_per_atom": 22.98, "magnetic_order": "antiferromagnetic", "kind_of_order_is_decided_in_this_method": true, "net_moment_μB_per_formula_unit": 0.0, "formation_energy_with_spin_orbit_eV_per_atom": -1.43, "band_gap_with_spin_orbit_eV": 0.0, "states_at_fermi_level_with_spin_orbit_per_eV_per_atom": 0.51, "dimensions_of_bonding": 3, "is_polar": false, "nearest_neighbours_Å": {"Cu–Se": 2.55, "Li–Se": 2.63, "Pu–Se": 2.85}, "neighbours": {"Li1 and Li3": "6 Se at 2.76 to 2.94 Å [LiSe₆ octahedron, angles 80 to 100°]", "Li2": "6 Se (2 at 2.63 and 4 at 3.09 Å, the nearest two 180° apart) [LiSe₆ octahedron, uneven bonds]", "Cu": "6 Se (4 at 2.55 and 2 at 3.16 Å) [CuSe₆ octahedron, uneven bonds]", "Pu1 and Pu2": "6 Se at 2.85 to 2.91 Å [PuSe₆ octahedron, angles 79 to 101°]", "Se1": "3 Li (2 at 2.76 and 1 at 2.89 Å) and 3 Pu (2 at 2.87 and 1 at 2.91 Å)", "Se2": "3 Li (1 at 2.63 and 2 at 2.81 Å), 2 Pu at 2.85 Å and 1 Cu at 3.16 Å", "Se3": "1 Cu at 2.55 Å, 3 Li (1 at 2.78, 1 at 2.94 and 1 at 3.09 Å) and 2 Pu at 2.88 Å"}, "shortest_distances_of_other_pairs_Å": {"Li–Cu": 3.96, "Li–Pu": 3.96}, "lowest_mixture_of_other_formulas": [{"formula": "Li2Se", "space_group": "Fm-3m", "share_of_atoms": 0.375, "formation_energy_eV_per_atom": -1.429, "structure_is_from": "the Materials Project"}, {"formula": "Pu2Se3", "space_group": "Pnma", "share_of_atoms": 0.312, "formation_energy_eV_per_atom": -1.955, "structure_is_from": "the Materials Project"}, {"formula": "PuSe2", "space_group": "P2_1/c", "share_of_atoms": 0.188, "formation_energy_eV_per_atom": -1.661, "structure_is_by_analogy": true}, {"formula": "CuSe", "space_group": "P-3m1", "share_of_atoms": 0.125, "formation_energy_eV_per_atom": -0.203, "structure_is_from": "our own calculations"}], "energy_above_that_mixture_meV_per_atom": 49}, "structure": {"cell": {"a": 13.812, "b": 8.019, "c": 7.918, "beta": 123}, "sites": [["Li", "2a", 0, 0, 0], ["Li", "2b", 0, 0.5, 0], ["Li", "4f", 0.25, 0.25, 0.5], ["Cu", "2c", 0, 0, 0.5], ["Pu", "2d", 0, 0.5, 0.5], ["Pu", "4e", 0.25, 0.25, 0], ["Se", "4i", 0.249, 0, 0.2589], ["Se", "4i", 0.273, 0, 0.769], ["Se", "8j", 0.0027, 0.222, 0.733]], "relaxed_in": "r²SCAN", "before_relaxation": {"source": "a calculated one from the Alexandria database", "space_group": "C2/m", "cell": {"a": 13.677, "b": 7.985, "c": 7.913, "beta": 123.63}, "sites": [["Li", "2a", 0, 0, 0], ["Li", "2b", 0, 0.5, 0], ["Li", "4f", 0.25, 0.25, 0.5], ["Cu", "2c", 0, 0, 0.5], ["Pu", "2d", 0, 0.5, 0.5], ["Pu", "4e", 0.25, 0.25, 0], ["Se", "4i", 0.2486, 0, 0.2558], ["Se", "4i", 0.2583, 0, 0.756], ["Se", "8j", 0.0004, 0.2351, 0.7403]]}}, "notes_on_the_results": {"notes": ["The states at the Fermi level are averaged over about 0.1 eV. Its bands overlap so little that this average may be what gives it most of them, so they and the Sommerfeld coefficient are only rough.", "Through their 6 Se, Li1 and Li3 each share edges with 6 Li, 2 Cu and 4 Pu, and corners with 6 Pu. Through its 6 Se, Li2 shares edges with 6 Li and 6 Pu, and corners with 6 Cu. Through its 6 Se, Cu shares edges with 6 Li and 6 Pu, and corners with 6 Li. Through its 6 Se, each Pu shares edges with 6 Li, 2 Cu and 4 Pu, and corners with 6 Li.", "The formation energy is relative to bcc Li, fcc Cu, distorted δ-Pu (not its usual form, antiferromagnetic in r²SCAN, unlike the real metal) and trigonal Se.", "Any gap is under 0.05 eV, as the valence and conduction bands touch or nearly do. r²SCAN puts the filled 5f levels of plutonium too high and the empty ones too low, which can close a gap.", "With spin–orbit coupling it has no gap, as the last band that the electrons could fill and the next touch. Without it there is none, as they touch."]}, "run_times": {"relaxation_and_ground_state": ["The learned potential PET-OMat, first guess at the structure, which DFT may not use (16 atoms): 8 s on 4 vCPUs (Intel Xeon).", "r²SCAN single point (16 atoms, 3×3×3 k-mesh, spin-polarised): 53 s on 4 vCPUs (AMD EPYC).", "r²SCAN single point, 16 runs (spin-polarised): from 34 s (16 atoms, 96 k-points, light settings) to 18 min (32 atoms, 288 k-points) on 16 vCPUs, summing to 61 min.", "r²SCAN single point (64 atoms, 36 k-points, spin-polarised, light settings): 41 min on 32 vCPUs (Intel Xeon).", "r²SCAN relaxation (16 atoms, 120 k-points, spin-polarised, 13 steps): 8.2 min on 16 vCPUs (AMD EPYC).", "r²SCAN relaxation (16 atoms, 576 k-points, spin-polarised, 5 steps): 46 min on 32 vCPUs (Intel Xeon).", "r²SCAN single point, with its SCF unconverged (64 atoms, 36 k-points, spin-polarised, light settings): 17 min on 16 vCPUs (Intel Xeon).", "r²SCAN relaxation, with its SCF unconverged (16 atoms, 576 k-points, spin-polarised): 6.0 min on 16 vCPUs (AMD EPYC).", "r²SCAN single point with band energies (32 atoms, 288 k-points, bands at 102 k-points, spin-polarised): 22 min on 16 vCPUs (Intel Xeon).", "r²SCAN single point with density of states (32 atoms, 30 k-points, 240-point k-mesh for the density of states, spin-polarised): 3.0 min on 16 vCPUs (Intel Xeon).", "r²SCAN+SOC single point with density of states, with its SCF unconverged (32 atoms, 30 k-points, 240-point k-mesh for the density of states): 48 min on 16 vCPUs (Intel Xeon).", "r²SCAN+SOC single point with density of states (32 atoms, 30 k-points, 240-point k-mesh for the density of states): 1.7 h on 32 vCPUs (Intel Xeon).", "r²SCAN+SOC single point with band energies, with its SCF unconverged (32 atoms, 30 k-points, bands at 10 k-points): 55 min on 16 vCPUs (Intel Xeon).", "r²SCAN+SOC single point with band energies (32 atoms, 30 k-points, bands at 10 k-points): 41 min on 16 vCPUs (Intel Xeon).", "Together these used 170 vCPU-hours."]}}